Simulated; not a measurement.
{"formula": "ZrS2", "space_group": "R-3m", "property": "point defect", "of": {"defect": "interstitial Li"}, "method": {"name": "r²SCAN+rVV10 supercell at one k-point, searched from several starting structures in PBEsol, corrected for its size, and set against HSE06's band edges", "program": "VASP 6.6.1, with our DFT code for the band edges and the permittivity, and pydefect 0.10.1 for the correction"}, "notes": ["Charges from +1 to −1 were calculated, in a supercell of 48 atoms whose images lie 9.7 Å apart. There, at one mean-value k-point, away from Γ, VASP relaxed eight defect structures with PBEsol, and then, with r²SCAN+rVV10, the best at each charge that the defect held. A relaxation stops, often at its first step in the second functional, once it is predicted to gain under 4 meV more in the first or 8 meV in the second, and that gain is counted. One that runs out of steps may have up to 50 meV left. The size correction (after Kumagai and Oba) uses a static permittivity of 6 to 43 by axis.", "Only its likeliest places were calculated, so a lower one may have been missed. Only the nearest neighbours are listed, so longer bonds may be left out.", "The remaining notes are on the crystal's structure and ground state.", "The gap in r²SCAN+rVV10 is typically 20 to 30% too narrow, by our tests."], "values": {"host_band_gap_eV": 1.63, "stable_charges": [1, 0], "transition_levels": [{"charges": "+1/0", "above_valence_band_eV": 1.62, "below_conduction_band_eV": 0.02, "kind": "shallow donor"}], "formation_energy_with_fermi_level_at_valence_band_top_eV": {"+1": -1.64, "0": -0.02}, "formation_energy_with_fermi_level_in_mid_gap_eV": -0.82, "growth_for_these_energies": {"favours_the_defect": "most", "chemical_potentials_from_elements_at_0_K_eV": {"Li": -2.04}, "in_equilibrium_with": ["solid LiZr₄S₈ from Alexandria"]}}, "structure": {"cell": {"a": 3.676, "c": 35.553}, "sites": [["Zr", "6c", 0, 0, 0.0824], ["S", "6c", 0, 0, 0.2104], ["S", "6c", 0, 0, 0.3752]], "relaxed_in": "r²SCAN+rVV10", "starting_structure": "a calculated one from the Alexandria database"}, "ground_state": {"method": "r²SCAN+rVV10", "program": "our DFT code", "energy_above_hull_meV_per_atom": 0, "magnetic_order": "none"}, "notes_on_the_results": {"notes": ["Aligned by the mean electrostatic potential, HSE06's valence-band top lies 0.31 eV below r²SCAN+rVV10's, and its conduction-band bottom 0.19 eV above r²SCAN+rVV10's, whose gap is 1.13 eV with the supercell's settings. Unless it is said below, a deep level stays put while those edges move, so its depth changes by that edge's shift.", "The level (+1/0) is shallow: no deeper state of its electron was found by a search that began in PBEsol, and a hydrogen-like model with a calculated band mass of 0.6 free-electron masses binds it by roughly 0.017 eV.", "At a charge of +1, it has 6 S at 2.59 to 2.63 Å.", "From its element at 0 K, whatever else that would form, it costs 2.04 eV less.", "When neutral it costs about nothing, so it mixes freely with the host."], "on_the_method": {"known_error": "This sort of defect wasn't checked systematically, but donors' levels deeper than 0.1 eV were 0.4 eV from measured ones on average, and anion vacancies' 0.6 eV; formation energies were 0.5 eV off for Schottky and Frenkel pairs, nearly all in halides, and a like calculation of neutral oxygen vacancies was 0.8 eV off."}}, "run_times": {"this_property": ["Our DFT code, r²SCAN single point, 2 runs (6 atoms): 6 s (100 k-points) and 7 s (338 k-points) on 4 vCPUs (AMD EPYC).", "Our DFT code, r²SCAN single point with band energies, 3 runs (6 atoms, 100 k-points): from 5 s (bands at 8 k-points) to 9 s (bands at 61 k-points) on 4 vCPUs (AMD EPYC), summing to 20 s.", "Our DFT code, HSE06 single point with band energies, 2 runs (6 atoms, 121 k-points): 61 s (bands at 1 k-point) and 64 s (bands at 2 k-points) on 16 vCPUs (Intel Xeon).", "Our DFT code, r²SCAN single point with band energies (6 atoms, 128 k-points, bands at 4 k-points): 9 s on 4 vCPUs (Intel Xeon).", "Our DFT code, r²SCAN DFPT Γ-point phonons, permittivity and Born charges with their ground state (6 atoms, 121 k-points, 392-point k-mesh for the density and further k-points of its own for the field's response): 33 s on 16 vCPUs (Intel Xeon).", "pydefect, finite-size charge corrections, 8 runs: 2 to 3 s each on 4 vCPUs (Intel Xeon), summing to 19 s.", "Its runs, timed or not, include those on the perfect crystal, and any on an element, but not those behind its hull of competing phases."]}}